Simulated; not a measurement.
{"fragment": "BH2", "formula": "BH2", "face": "Mo(321)", "about": "Part of a network of reactions for the thermal atomic layer deposition of Mo on itself. The slab was cut from the crystal at rev-vdW-DF2's lattice (a = 3.149 Å), and is 8.2 Å thick, with its lowest 45% of atoms held. It has narrow (110) terraces, between close-packed steps. In rev-vdW-DF2's tests of this slab with Cl, CO and an adatom, a finer k-mesh than the energies' moved an energy of adsorption by up to 0.02 eV (0.9%), a wider cell (where the site was the same) by 0.010 eV (0.5%), and more held layers by 0.007 eV (0.4%), where the percentages are of those energies' mean size.", "method": "Plane-wave PAW DFT. rev-vdW-DF2 made the structures and vibrations, from starts that learned potentials proposed, and r²SCAN+rVV10, optB88-vdW and RPBE are single points on those structures. optB88-vdW is close kin to rev-vdW-DF2, so their agreement shows little, and RPBE has no dispersion, so it binds large fragments too weakly. A star marks what is adsorbed. Each fragment is alone in its cell on a clean face, where a film that grows is crowded and rough. Energies are electronic, with no zero-point energy unless they say so. The slab is Mo66, with its lowest 30 atoms held, in a cell of 1.11 nm² by 22.5 Å, with a dipole correction. Its k-mesh is 2×2 shifted for structures and 3×3 for energies, which are extrapolated from a Gaussian smearing of 0.2 eV. Each energy had a search for lower electronic states. rev-vdW-DF2's also tested for a magnet, and the other methods have spin only where it found one. Free molecules and solids were relaxed in rev-vdW-DF2 too, in cells and meshes of their own, and each method has one cutoff for them and the slab. Atoms count as bonded within 1.22 times the sum of their covalent radii plus 0.1 Å, and hollows of different stacking aren't told apart. Wavenumbers are with the slab held still, so by the reduced mass the stretch of a bond to one of its atoms is too low, by up to about half where that atom is much the lighter.", "search": "The learned potential PET-MAD relaxed 32 starts, which were made by docking it at random sites. It then tried 16 changes to the lowest. Another learned potential relaxed 96 more starts. DFT relaxed 2 of the proposed structures.", "known_errors": ["Against 9 binding energies of H, O and small molecules on Ru, Rh and Ir, derived from measurements, the mean absolute error was 0.33 eV (29% of the mean size) in rev-vdW-DF2, 0.49 (43%) in r²SCAN+rVV10, 0.33 (29%) in optB88-vdW and 0.29 (25%) in RPBE. In rev-vdW-DF2, all of them were too strong. RPBE's error is mostly that of NH₃ and two alkanes, which it binds too weakly or not at all. In rev-vdW-DF2, 7 differences between them of over 0.2 eV (0.61 on average) were 25% off, and 100% had the right sign. So rev-vdW-DF2 missed our pass mark (0.2 eV and 25%, with differences under 50% off and 85% right in sign). Trends between faces are barely tested. No measured case had a halogen, a precursor or a large ligand, or was on Mo or a compound.", "A random 75 early fragments were searched again, about three times as hard and from another seed. In rev-vdW-DF2 that found a state over 0.1 eV lower (3% of a mean formation energy) in 6 of them, by at most 0.8 eV. The larger ones among them had had about 50 to 65 starts on PET-MAD, where later ones have 112."], "formation_energy_eV": {"reaction": "BH3(g) → BH2* + 0.5 H2(g)", "rev-vdW-DF2": -2.75, "r²SCAN+rVV10": -2.96, "optB88-vdW": -2.54, "RPBE": -2.3, "range": "0.66 eV, 25% of their mean size (0.42 eV without RPBE)", "signs": "agree"}, "in_rev-vdW-DF2": {"bonded": "B to 4 Mo; H to 1 Mo (×2)", "bonds_to_the_slab_Å": {"B1–Mo(s)": [2.28, 2.31, 2.33, 2.39], "H2–Mo(s)": [1.96], "H3–Mo(s)": [1.93]}, "own_bonds_Å": {"B1–H2": 1.29, "B1–H3": 1.3}, "bader_charge_e": -0.78, "bader_charges_e": {"B1": 0.28, "H2": -0.54, "H3": -0.52}, "work_function_eV": {"clean": 4.45, "with_it": 4.46}, "d_band_centre_of_the_bonded_atoms_when_clean_eV": -0.2, "largest_move_of_a_slab_atom_Å": 0.12, "wavenumbers_cm-1": "255 407 437 468 524 1027 1370 1826 1878", "poses_and_their_eV_above_it_on_the_structures_mesh": [["B to 4 Mo; H to 1 Mo (×2)", 0.0], ["B to 4 Mo; H to 1 Mo (×2)", 0.51]], "structure_Å": "B1 0.00 0.00 0.38; H2 -0.48 -0.69 1.36; H3 0.90 0.67 1.04; Mo(s) -1.24 0.64 -1.49; Mo(s) 0.81 -1.27 -1.47; Mo(s) 1.68 1.14 -0.66; Mo(s) -1.17 -1.97 0.04"}, "run_times": ["a search for a fragment's poses with the learned potential PET-MAD (69 atoms): 102 s on 16 vCPUs (AMD EPYC).", "relaxations with a learned potential, and not DFT (69 atoms): 11 s on one shared H100.", "rev-vdW-DF2 relaxation of a slab, 3 runs (66 to 69 atoms): 29 to 108 s each on 16 vCPUs (AMD EPYC, Intel Xeon).", "rev-vdW-DF2 single point on a slab, with a search for lower electronic states, 3 runs (66 to 69 atoms): 15 to 253 s each on 16 vCPUs (AMD EPYC).", "r²SCAN+rVV10 single point on a slab, with a search for lower electronic states, 2 runs (66 to 69 atoms): 109 to 141 s each on 16 vCPUs (AMD EPYC).", "optB88-vdW single point on a slab, with a search for lower electronic states, 2 runs (66 to 69 atoms): 31 to 69 s each on 16 vCPUs (AMD EPYC, Intel Xeon).", "RPBE single point on a slab, with a search for lower electronic states, 2 runs (66 to 69 atoms): 29 to 57 s each on 16 vCPUs (AMD EPYC).", "rev-vdW-DF2 force constants of an adsorbate by finite differences in the DFT code (69 atoms): 255 s on 16 vCPUs (AMD EPYC)."]}